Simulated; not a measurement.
{"formula": "Ba3PtS2", "space_group": "Immm", "property": "phonon spectrum", "method": {"name": "harmonic phonons by finite displacements in r²SCAN+rVV10", "program": "The DFT code for the forces and phonopy 4.13 for the interpolation, with our own scripts for the force constants and sums", "known_error": "In our tests of r²SCAN on insulators without moments, the highest optical frequency at Γ, without any longitudinal shift, was typically 1.3% from the measured one (91 crystals) and the entropy at 298 K 1.2% (62), with nine in ten within about 6 and 4%, but one soft polar mode was 30% too low."}, "notes": ["The force constants are from frozen waves at 12 distinct wavevectors, on a superlattice that is at least 15 Å across.", "The LO–TO splitting is from Born charges and ε∞ found by perturbation theory with r²SCAN.", "The optical frequencies at Γ are without the shift of the longitudinal modes.", "The sums over the modes are given whether or not the crystal survives to each temperature, and leave out anharmonicity and thermal expansion.", "An instability between the calculated wavevectors could be missed, as could a weak one to a uniform strain.", "The Debye temperature is that of a Debye spectrum with the same mean frequency, and can lie far from the usual one, which rests on the sound waves.", "The dispersion's lines are in the reciprocal axes of the conventional cell, and run from Γ up to the wave that doubles the primitive cell. A point with * is interpolated, which is least sure for the lowest branches, and can make a real mode imaginary. At ζ = 0 the longitudinal modes have their shift for that direction.", "Wavevectors q are in the reciprocal axes of the conventional cell.", "The values leave out spin–orbit coupling.", "The remaining notes are on the crystal's structure and ground state.", "The gap in r²SCAN+rVV10 is typically 20 to 30% too narrow, by our tests.", "With spin–orbit coupling a gap in r²SCAN+rVV10 is usually too narrow, so it needn't be nearer the real one than the gap without."], "values": {"has_imaginary_modes": false, "highest_frequency_cm-1": 242, "optical_frequencies_at_gamma_cm-1": [62, 63, 75, 76, 76, 79, 89, 105, 107, 161, 168, 169, 170, 180, 202], "highest_longitudinal_frequency_at_gamma_cm-1": 242, "frequencies_at_zone_boundary_cm-1": {"q = (0, 0, 1)": [36, 44, 48, 48, 58, 61, 70, 76, 80, 89, 92, 113, 165, 167, 168, 180, 186, 240], "q = (1/2, 0, 1/2)": [41, 44, 56, 63, 68, 74, 77, 77, 79, 96, 107, 109, 170, 170, 172, 172, 186, 210], "q = (0, 1/2, 1/2)": [41, 47, 53, 59, 61, 74, 76, 77, 79, 100, 110, 132, 165, 170, 170, 192, 207, 229], "q = (1/2, 1/2, 0)": [53, 58, 59, 73, 75, 77, 81, 85, 86, 105, 105, 131, 173, 173, 174, 183, 204, 209]}, "dispersion_cm-1": {"(ζ, 0, 0)": {"ζ = 0": [0, 0, 0, 63, 64, 75, 76, 79, 80, 89, 105, 107, 168, 169, 170, 180, 202, 229], "ζ = 1/4*": [29, 44, 51, 59, 70, 79, 79, 80, 85, 86, 95, 100, 171, 171, 177, 178, 187, 224], "ζ = 1/2": [41, 48, 53, 63, 68, 72, 77, 78, 82, 97, 98, 114, 170, 171, 172, 172, 187, 209], "ζ = 3/4*": [35, 39, 43, 48, 65, 75, 77, 78, 85, 92, 105, 109, 166, 172, 179, 179, 191, 205], "ζ = 1": [36, 44, 48, 48, 58, 61, 70, 76, 80, 89, 92, 113, 165, 167, 168, 180, 186, 240]}, "(0, ζ, 0)": {"ζ = 0": [0, 0, 0, 62, 64, 75, 76, 76, 89, 90, 105, 107, 161, 169, 170, 180, 202, 228], "ζ = 1/4*": [21, 21, 46, 62, 74, 74, 74, 76, 85, 86, 114, 118, 163, 167, 170, 191, 199, 229], "ζ = 1/2": [36, 37, 58, 61, 69, 71, 73, 78, 79, 101, 118, 123, 165, 167, 170, 194, 205, 228], "ζ = 3/4*": [43, 45, 48, 59, 63, 63, 73, 75, 79, 99, 105, 112, 165, 165, 168, 185, 201, 232], "ζ = 1": [36, 44, 48, 48, 58, 61, 70, 76, 80, 89, 92, 113, 165, 167, 168, 180, 186, 240]}, "(0, 0, ζ)": {"ζ = 0": [0, 0, 0, 62, 63, 76, 76, 79, 82, 89, 106, 107, 161, 168, 170, 180, 202, 242], "ζ = 1/4*": [11, 16, 22, 60, 61, 75, 77, 78, 78, 89, 98, 113, 162, 168, 170, 180, 200, 241], "ζ = 1/2": [21, 31, 41, 56, 58, 70, 72, 77, 78, 91, 93, 116, 163, 168, 169, 180, 195, 240], "ζ = 3/4*": [30, 42, 50, 52, 54, 66, 67, 76, 80, 90, 92, 115, 165, 168, 168, 180, 189, 240], "ζ = 1": [36, 44, 48, 48, 58, 61, 70, 76, 80, 89, 92, 113, 165, 167, 168, 180, 186, 240]}}, "density_of_states": {"bin_width_cm-1": 20, "percent_of_modes": [0, 3, 15, 25, 11, 10, 1, 0, 18, 8, 6, 2]}, "mean_frequency_cm-1": 112, "mean_frequency_by_element_cm-1": {"Ba": 86, "Pt": 58, "S": 178}, "debye_temperature_of_the_mean_frequency_K": 215, "widest_gap_cm-1": 29, "branch_groups": [{"branches": 12, "range_cm-1": [0, 132], "kinetic_energy_percent": {"Ba": 72, "Pt": 25}}, {"branches": 6, "range_cm-1": [161, 242], "kinetic_energy_percent": {"S": 93}}], "zero_point_energy_meV_per_atom": 20.8, "vibrational_free_energy_meV_per_atom": {"50 K": 19, "100 K": 12, "200 K": -16, "298 K": -57, "600 K": -224, "1000 K": -506}, "vibrational_entropy_J_per_K_mol_atoms": {"50 K": 8.0, "100 K": 19.3, "200 K": 34.5, "298 K": 44.0, "600 K": 61.2, "1000 K": 73.9}, "isochoric_heat_capacity_J_per_K_mol_atoms": {"50 K": 12.6, "100 K": 19.8, "200 K": 23.4, "298 K": 24.2, "600 K": 24.8, "1000 K": 24.9}, "isochoric_specific_heat_at_298_K_J_per_g_K": 0.216, "mean_on_site_force_constant_N_per_m": {"Ba": 67, "Pt": 43, "S": 62}, "rms_displacement_along_one_axis_at_298_K_Å": {"Ba": 0.105, "Pt": 0.12, "S": 0.108}, "rms_displacement_along_one_axis_at_0_K_Å": {"Ba": 0.04, "Pt": 0.04, "S": 0.057}, "rms_displacement_by_axis_at_298_K_Å": {"Ba": {"a": 0.105, "b": 0.105, "c": 0.105}, "Pt": {"a": 0.122, "b": 0.122, "c": 0.115}, "S": {"a": 0.108, "b": 0.106, "c": 0.108}}}, "structure": {"cell": {"a": 4.498, "b": 6.372, "c": 13.556}, "sites": [["Ba", "2a", 0, 0, 0], ["Ba", "4i", 0, 0, 0.3329], ["Pt", "2d", 0.5, 0, 0.5], ["S", "4j", 0.5, 0, 0.1674]], "relaxed_in": "r²SCAN+rVV10", "starting_structure": "a calculated one from the Alexandria database"}, "ground_state": {"method": "r²SCAN+rVV10", "program": "dft", "energy_above_hull_meV_per_atom": 61, "magnetic_order": "none"}, "notes_on_the_results": {"notes": ["The zone's boundary is listed only where a wave doubles the cell. The softest mode there has 58% of its kinetic energy on Pt and 40% on Ba, and moves the atoms mostly along b. Pt moves furthest."]}, "run_times": {"this_property": ["r²SCAN+rVV10 single point, 9 runs (6 atoms, 128 k-points): 11 to 19 s each on 4 vCPUs (AMD EPYC), summing to 2.6 min.", "r²SCAN+rVV10 single point, 54 runs: from 8 s (12 atoms, 64 k-points) to 30 s (24 atoms, 32 k-points) on 16 vCPUs, summing to 16 min.", "r²SCAN DFPT permittivity and Born charges with their ground state (6 atoms, 72 k-points, 243-point k-mesh for the density and further k-points of its own for the field's response): 66 s on 4 vCPUs (AMD EPYC).", "phonopy, phonon spectrum and thermal properties from given force constants (6 atoms): 2 s on 4 vCPUs (AMD EPYC).", "phonopy, phonon density of states from given force constants (6 atoms): 2 s on 4 vCPUs (AMD EPYC).", "phonopy, phonon dispersion from given force constants (6 atoms): 2 s on 4 vCPUs (AMD EPYC).", "Together these used 4.4 vCPU-hours."]}}